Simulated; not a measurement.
{"formula": "Ca2Mo2Si2C", "space_group": "C2/m", "property": "plasma frequency and Fermi velocity", "method": {"name": "r²SCAN", "program": "The DFT code and BoltzTraP2 26.3.1", "known_error": "In our tests on 28 metals, its plasma frequencies missed the measured ones by 13% in the median and were mostly too high, most of all in the magnets Fe and FeSn, at 1.7 and 2.6 times the measured."}, "notes": ["BoltzTraP2 interpolated the bands from 457 irreducible k-points. The sums over the Fermi surface are at 300 K, without spin–orbit coupling. The plasma frequency is Drude's, unscreened. All electrons are taken to have one mean free path λ, which isn't calculated. Correlations that make electrons heavier are left out."], "structure": {"cell": {"a": 11.096, "b": 3.937, "c": 7.299, "beta": 126.83}, "sites": [["Ca", "4i", 0.4268, 0, 0.7022], ["Mo", "4i", 0.2056, 0, 0.0787], ["Si", "4i", 0.135, 0, 0.6733], ["C", "2a", 0, 0, 0]], "relaxed_in": "r²SCAN", "starting_structure": "a calculated one from the Alexandria database"}, "values": {"plasma_frequency_eV": 2.31, "rms_fermi_velocity_1e5_m_per_s": 3.0, "resistivity_times_mean_free_path_1e-16_ohm_m2": 29.1, "lowest_plasma_frequency_eV": 1.98, "highest_plasma_frequency_eV": 2.62, "resistivity_times_mean_free_path_along_best_axis_1e-16_ohm_m2": 23.7, "resistivity_times_mean_free_path_along_worst_axis_1e-16_ohm_m2": 37.9}, "ground_state": {"method": "r²SCAN", "program": "dft", "energy_above_hull_meV_per_atom": 79, "magnetic_order": "none"}, "notes_on_the_results": {"notes": ["The plasma frequency is 2.62 eV at 2° from [10−1], 2.29 along b and 1.98 at 23° from the normal to the ab plane, with a root mean square of 2.31. On their own k-mesh, these sums have 0.41 states per eV and atom at the Fermi level.", "The resistivity times λ is 23.7 × 10⁻¹⁶ Ω m² at 19° from c, 28.8 along b and 37.9 at 19° from the normal to the bc plane, with a harmonic mean of 29.1."]}, "run_times": {"this_property": ["r²SCAN single point with band energies, 3 runs (7 atoms, 360 k-points): from 6 s (bands at 457 k-points) to 9 s (bands at 320 k-points) on 16 vCPUs (Intel Xeon), summing to 23 s.", "BoltzTraP2, band interpolation and Boltzmann transport, 2 runs (7 atoms, 5 bands): 3 s (180 irreducible k-points) and 3 s (457 irreducible k-points) on 4 vCPUs (Intel Xeon).", "Together these used 6.5 vCPU-minutes."]}}